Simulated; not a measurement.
{"formula": "AgBi2O3F", "space_group": "P2_1/m", "property": "refractive index and optical absorption", "method": {"name": "r²SCAN+rVV10 by independent particles, moved to HSE06's gap, without excitons, local fields, phonons or spin–orbit coupling", "program": "dft", "known_error": "In our tests on 54 crystals with direct gaps over 1.2 eV, it missed the refractive index measured below the gap by 3% on average, while Abbe numbers were about a quarter too high, and absorption near the edge was often only half the measured."}, "notes": ["If p, d or f levels of Bi form a band edge, spin–orbit coupling mixes them, which can brighten a weak or forbidden transition, though not one that parity forbids, and can shrink the spread between polarisations.", "The onsets share the error of HSE06's gap. In our tests on 56 compounds of Tl, Pb or Bi, HSE06 without spin–orbit coupling missed the measured gap by 0.5 eV on average, and was usually too wide.", "Coordinates of k are in the reciprocal axes of the conventional cell.", "The remaining notes are on the crystal's structure and ground state.", "r²SCAN+rVV10 puts Cu's and Ag's filled d levels too high, so such a compound's gap is typically 0.8 to 1.5 eV too narrow, and can close.", "With spin–orbit coupling a gap in r²SCAN+rVV10 is usually too narrow, so it needn't be nearer the real one than the gap without."], "caution": "Some of these results are doubtful; see the notes after them.", "structure": {"cell": {"a": 7.61, "b": 3.542, "c": 8.478, "beta": 100.89}, "sites": [["Ag", "2e", 0.0587, 0.25, 0.3776], ["Bi", "2e", 0.1947, 0.25, 0.9851], ["Bi", "2e", 0.5783, 0.25, 0.3243], ["O", "2e", 0.3146, 0.25, 0.5308], ["O", "2e", 0.8053, 0.25, 0.2111], ["O", "2e", 0.9161, 0.25, 0.8816], ["F", "2e", 0.5188, 0.25, 0.8729]], "relaxed_in": "r²SCAN+rVV10", "starting_structure": "a calculated one from the Open Quantum Materials Database"}, "values": {"refractive_index_at_long_wavelengths": 2.29, "electronic_permittivity": 5.27, "refractive_index_at_589_nm": 2.41, "refractive_index_at_589_nm_by_polarisation": {"at 31° from a": 2.31, "at 20° from c": 2.42, "along b": 2.48}, "birefringence_at_long_wavelengths": 0.144, "birefringence_at_589_nm": 0.17, "abbe_number": null, "onset_of_direct_absorption_at_1_per_μm_eV": 2.98, "onset_above_band_gap_eV": 0.49, "onset_of_direct_absorption_at_10_per_μm_eV": 3.74, "direct_absorption_at_589_nm_per_μm": 0, "efficiency_of_an_ideal_solar_cell_0.5_μm_thick_by_direct_absorption_percent": 3.8}, "ground_state": {"method": "r²SCAN+rVV10", "program": "dft", "energy_above_hull_meV_per_atom": 50, "magnetic_order": "none"}, "notes_on_the_results": {"notes": ["Every transition is moved up by 0.80 eV, which makes the least direct gap 2.88 eV, as in HSE06. The band gap in HSE06 is 2.50 eV, and without phonons nothing is absorbed between the two.", "The transition across r²SCAN+rVV10's least direct gap, at a point near k = (0.38, 0, 0.23), is weak: its Kane energy 2|p|²/m is 0.07 eV, as a mean over polarisations. The first transition at that point whose mean Kane energy is 1 eV or more lies 2.42 eV higher.", "Some polarisation reaches 1 per μm at 2.92 eV, and at 3.58 eV all of them do, a spread of 0.67 eV. The first polarisation lies at 7° from c and the last along b, 90° apart.", "Up to 10 eV, the mean ε₂, smoothed, has a peak of 6.4 at 6.5 eV.", "The mean index rises by 0.0978 from 656 to 486 nm, for an Abbe number of 14.4, which doesn't count, since with phonons the crystal would absorb some of that light across its indirect gap.", "Sunlight (AM1.5G) offers 6.2 mA/cm² above the band gap of 2.50 eV, of which a film 500 nm thick on a mirror, with no reflection at its front, absorbs 1.9 by direct transitions. With only the radiative loss of a perfect absorber with that gap, a film's efficiency would be 3.8%. With so indirect a gap a real film also absorbs with a phonon's help, as silicon does, and could be far more efficient.", "Spin–orbit coupling, which is left out, narrows the least direct gap by 0.23 eV, and may move the onsets by as much."]}, "run_times": {"this_property": ["HSE06 single point with band energies (14 atoms, 48 k-points, bands at 5 k-points): 37 s on 16 vCPUs (AMD EPYC).", "r²SCAN+rVV10 single point with independent-particle optics, 2 runs (14 atoms, 84 k-points): 33 s (1 k-point for the optics, 22 empty bands) and 5.1 min (47 empty bands) on 4 vCPUs (AMD EPYC).", "Together these used 33 vCPU-minutes."]}}